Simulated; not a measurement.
{"material": "amorphous Ti₆₂Ta₂₆Al₆Zr₆ oxide", "family": "amorphous high-κ oxides", "design": {"base": "Ti", "second": "Ta", "second_percent": 26, "third": "Al", "third_percent": 6, "fourth": "Zr", "fourth_percent": 6, "nitrogen": 0}, "nominal_atomic_percent": {"Al": 1.94, "O": 67.74, "Ta": 8.39, "Ti": 20.0, "Zr": 1.94}, "method": "One cell of this glass, which learned potentials quenched from the melt and DFT then relaxed. One cell's values scatter about the glass's. Springs kept the hot anions from pairing. So fast a quench leaves more disorder than a real glass has, and the composition may really crystallise or unmix. VASP then calculated the cells in r²SCAN+rVV10 at one k-point, without spin. A cell counts as relaxed if no force is over 0.15 eV/Å. A learned potential proposes how the ions follow a strain or a field, and directions in which it slides are pinned. That can leave one cell's modulus a fifth too high. The moduli are Voigt's averages, an upper bound. Neighbours are counted within 1.32 times the cation's usual distance to its three nearest anions, and their means are over the cations. The mean bond length averages each kind of bond's median. The formation energy is from the elements' crystals and molecules, whose runs had their own cutoff and k-meshes, with no correction. The electrons' responses are plain r²SCAN's. The spectrum is of independent electrons on a finer mesh, with the empty bands raised by HSE06's shift. Tauc's line is fitted where α is 30,000 to 200,000 per cm, and no gap is given where it ends well below the cells' lowest transitions. The index is at 633 nm, from ε∞ in a finite field, with that spectrum's dispersion.", "check_against_measurements": {"summary": "Against measurements on dense films and bulk glasses of oxides and oxynitrides, this method's mean error, and its root-mean-square error in a change, were: density 1% low and 5% (45 cases); Young's modulus 18% low and 21% (29 cases); index 1% high and 3% (34 cases); dielectric constant κ 3% low and 37% (76 cases); Tauc gap 13% low and 23% (31 cases, and 1 with no value). Over amorphous materials of all sorts, they were 1% high and 2% for 50 bond lengths, and 1% high and 13% for 53 coordination numbers. No formation energy or thermal conductivity was compared.", "properties": {"density": {"bar": "met", "least_change_taken_as_resolved": "12%"}, "Young's modulus": {"bar": "missed, with an error in a change of 21% (23% among films), against a bar of 11% and 64% for predicting no change", "least_change_taken_as_resolved": "26%"}, "refractive index": {"bar": "missed, with an error in a change of 4.1% among films, against a bar of 3.5% and 19% for predicting no change", "least_change_taken_as_resolved": "7%"}, "dielectric constant κ": {"bar": "missed, with an error in a change of 37% (45% among films), against a bar of 15% and 90% for predicting no change", "least_change_taken_as_resolved": "57%"}, "Tauc gap": {"bar": "missed, with an error in a change of 23%, against a bar of 9% and 39% for predicting no change", "least_change_taken_as_resolved": "26%"}, "mean bond length": {"bar": "missed, with an error in a change of 2.7% among films, against a bar of 2% and 22% for predicting no change", "least_change_taken_as_resolved": "4%"}, "mean coordination number": {"bar": "missed, with an error in a change of 13% (15% among films), against a bar of 10% and 69% for predicting no change", "least_change_taken_as_resolved": "17%"}}}, "atoms_in_the_cell": {"Al": 2, "O": 65, "Ta": 8, "Ti": 19, "Zr": 2}, "density_g_per_cm3": 5.181, "mean_coordination": 5.516, "mean_bond_length_angstrom": 1.941, "formation_energy_ev_per_atom": -3.214, "failures": ["It gave no elastic constants. They came out unstable, which this method's noise can cause."], "structure_from_the_learned_potential": {"cubic_cell_side_angstrom": 10.568, "positions_angstrom": {"Al": [[1.819, 8.661, 5.469], [3.369, 8.346, 2.538]], "O": [[5.828, 1.463, 8.322], [9.996, 9.545, 8.544], [3.775, 5.535, 6.033], [0.441, 4.157, 0.666], [6.757, 2.512, 3.09], [4.688, 7.111, 10.484], [9.258, 5.181, 9.885], [6.294, 9.861, 6.431], [4.188, 9.933, 8.272], [7.085, 5.549, 6.915], [2.417, 3.378, 8.811], [6.594, 9.068, 9.158], [8.519, 7.533, 8.505], [6.101, 4.976, 4.509], [5.126, 8.177, 2.331], [0.5, 1.97, 9.225], [1.679, 4.068, 6.593], [7.987, 6.152, 1.521], [7.677, 3.5, 8.532], [9.6, 0.806, 0.885], [8.867, 0.673, 6.25], [4.834, 9.798, 0.285], [0.4, 2.824, 4.696], [1.319, 7.914, 7.003], [0.298, 9.473, 5.045], [8.32, 7.777, 3.758], [9.975, 3.113, 7.076], [1.816, 4.517, 3.044], [6.634, 5.861, 9.836], [5.498, 3.032, 10.311], [5.436, 5.349, 1.608], [8.927, 3.602, 2.719], [1.383, 0.695, 3.657], [2.818, 8.646, 9.699], [5.266, 1.353, 5.311], [7.513, 2.911, 5.733], [8.292, 3.063, 0.474], [0.773, 6.142, 4.929], [2.444, 7.805, 3.971], [10.355, 8.995, 2.116], [10.317, 6.273, 2.18], [1.06, 10.33, 0.045], [4.695, 4.141, 8.194], [2.586, 9.768, 1.842], [8.357, 0.982, 8.832], [7.009, 10.142, 3.507], [1.449, 1.967, 1.618], [2.478, 7.016, 1.617], [8.503, 8.592, 6.187], [7.015, 0.923, 0.905], [2.975, 5.912, 9.046], [3.103, 4.173, 0.613], [5.784, 7.657, 4.932], [4.761, 0.446, 2.632], [3.252, 9.718, 5.64], [9.44, 0.92, 3.324], [9.984, 5.845, 7.347], [8.939, 4.943, 4.875], [7.458, 8.607, 1.27], [3.252, 1.45, 10.183], [0.584, 7.185, 9.713], [1.013, 0.933, 6.615], [3.372, 1.702, 7.241], [5.125, 7.285, 7.593], [3.462, 2.699, 3.797]], "Ta": [[4.436, 0.171, 6.597], [6.12, 10.002, 1.685], [10.459, 4.753, 5.881], [10.444, 0.699, 5.053], [1.356, 6.234, 3.117], [8.01, 5.714, 8.611], [5.55, 6.147, 6.027], [7.19, 8.904, 4.904]], "Ti": [[8.341, 2.3, 7.181], [10.502, 7.691, 8.096], [6.175, 6.851, 1.212], [4.949, 8.415, 9.024], [8.935, 7.735, 2.136], [1.779, 3.087, 0.13], [0.544, 0.052, 1.974], [8.368, 1.928, 2.104], [7.522, 3.93, 4.234], [5.057, 1.871, 3.658], [1.732, 2.577, 3.387], [1.289, 2.417, 7.546], [2.273, 7.091, 10.286], [3.016, 10.27, 0.11], [3.094, 4.816, 7.59], [7.099, 2.262, 9.838], [4.32, 2.271, 8.82], [9.301, 4.669, 1.056], [10.175, 0.478, 9.734]], "Zr": [[7.974, 9.611, 7.868], [4.68, 4.972, 10.264]]}}, "structure_relaxed_by_dft": {"cubic_cell_side_angstrom": 10.521, "positions_angstrom": {"Al": [[1.8, 8.791, 5.375], [3.388, 8.356, 2.47]], "O": [[6.103, 1.56, 8.025], [9.984, 9.516, 8.725], [3.812, 5.606, 5.914], [0.461, 3.513, 1.248], [6.428, 2.524, 3.013], [4.663, 6.974, 10.37], [9.38, 5.025, 9.994], [6.494, 9.768, 6.512], [4.273, 10.092, 8.35], [6.998, 5.582, 7.023], [2.433, 3.305, 8.65], [6.549, 8.984, 9.303], [8.505, 7.45, 8.698], [5.969, 5.14, 4.387], [5.116, 7.971, 2.306], [0.347, 2.137, 9.441], [1.449, 4.212, 6.632], [7.881, 5.912, 1.718], [7.667, 3.49, 8.596], [9.551, 0.605, 1.159], [8.815, 0.795, 6.299], [4.739, 9.689, 0.361], [0.31, 3.071, 4.589], [1.195, 8.007, 6.83], [0.473, 9.852, 4.873], [8.541, 7.7, 3.849], [9.634, 3.226, 6.999], [2.175, 4.729, 3.117], [6.684, 5.741, 9.856], [5.359, 2.899, 10.179], [5.284, 5.093, 1.47], [8.661, 3.539, 2.771], [0.931, 1.108, 3.176], [2.832, 8.516, 9.594], [5.414, 1.12, 5.108], [7.197, 2.985, 5.673], [8.253, 2.901, 0.53], [0.581, 6.182, 4.786], [2.402, 7.889, 3.911], [10.456, 8.616, 2.157], [10.315, 6.014, 2.044], [1.086, 10.388, 0.068], [4.705, 4.014, 8.009], [2.547, 9.756, 1.791], [8.306, 0.889, 9.008], [7.084, 9.961, 3.457], [2.731, 2.39, 1.596], [2.447, 7.106, 1.547], [8.768, 8.545, 6.378], [6.895, 0.813, 0.947], [3.12, 5.979, 8.614], [2.733, 4.769, 0.223], [6.065, 7.737, 4.939], [4.71, 0.134, 2.739], [3.345, 9.609, 5.652], [8.92, 1.169, 3.717], [9.817, 5.869, 7.304], [8.652, 4.99, 4.821], [7.483, 8.389, 1.307], [3.142, 1.395, 9.858], [0.7, 6.995, 9.516], [0.973, 1.293, 6.65], [3.667, 1.666, 6.937], [5.105, 7.466, 7.473], [3.246, 2.478, 4.162]], "Ta": [[4.63, 0.061, 6.52], [6.116, 9.754, 1.725], [10.234, 4.765, 5.723], [10.347, 1.089, 5.007], [1.37, 6.332, 3.053], [8.137, 5.568, 8.639], [5.592, 6.239, 5.995], [7.516, 8.911, 4.977]], "Ti": [[7.832, 2.218, 7.1], [10.42, 7.686, 7.986], [6.13, 6.567, 1.252], [4.891, 8.394, 9.024], [8.904, 7.482, 2.154], [1.927, 3.091, 0.137], [0.665, 10.235, 1.924], [8.119, 1.807, 2.215], [7.265, 3.964, 4.114], [4.822, 1.71, 3.577], [1.824, 2.836, 3.163], [0.829, 2.682, 7.686], [2.341, 6.81, 10.155], [3.007, 10.175, 10.435], [3.08, 4.737, 7.34], [7.041, 2.199, 9.862], [4.298, 2.16, 8.547], [9.36, 4.427, 1.189], [10.011, 0.56, 9.881]], "Zr": [[7.984, 9.489, 8.059], [4.707, 4.909, 9.957]]}}, "run_times": ["melt and quench on the learned potential PET-MAD-S 1.6 (with VASP's single points, to correct its pressure), 6 runs (96 to 100 atoms): 7,354 to 8,435 s each on 4 vCPUs (AMD EPYC).", "r²SCAN+rVV10 relaxation in VASP, 6 runs (96 to 100 atoms): 483 to 4,111 s each on 16 vCPUs (AMD EPYC, Intel Xeon).", "r²SCAN response to a field in VASP, 4 runs (99 to 100 atoms): 1,013 to 2,225 s each on 16 vCPUs (AMD EPYC, Intel Xeon).", "r²SCAN+rVV10 force constants in VASP, 4 runs (99 to 100 atoms): 497 to 1,545 s each on 16 vCPUs (AMD EPYC, Intel Xeon).", "r²SCAN+rVV10 elastic constants in VASP, 5 runs (99 to 100 atoms): 809 to 2,071 s each on 16 vCPUs (AMD EPYC, Intel Xeon).", "HSE06 levels in VASP, 4 runs (99 to 100 atoms): 225 to 465 s each on 16 vCPUs (AMD EPYC, Intel Xeon).", "r²SCAN optical spectrum in VASP, 4 runs (99 to 100 atoms): 757 to 1,057 s each on 16 vCPUs (AMD EPYC).", "r²SCAN+rVV10 elastic constants in VASP, with no result: 1,020 s on 16 vCPUs (Intel Xeon)."]}